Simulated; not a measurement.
{"material": "Si₀.₈₇₅Ge₀.₁₂₅/Si on Si₀.₉₆₈₇₅Ge₀.₀₃₁₂₅(001)", "family": "junctions of silicon, germanium and tin", "design": {"substrate": "Si0.96875Ge0.03125", "face": "001", "first": "Si0.875Ge0.125", "second": "Si"}, "junction": "Si₀.₈₇₅Ge₀.₁₂₅/Si on Si₀.₉₆₈₇₅Ge₀.₀₃₁₂₅(001)", "substrate": "Si0.96875Ge0.03125", "face": "001", "method": "VASP. Each layer is strained to the substrate's lattice and relaxed in r²SCAN+rVV10. Its band edges are HSE06's, plus the shift that spin–orbit coupling gives the valence edge in r²SCAN. A superlattice of the two, relaxed in r²SCAN, lines them up. An alloy's conduction edge is the centre of its lowest unfolded valley. Its valence edge comes from the centre of its cell's three top levels, split again by the standard three-band formula, with its parents' calculated splitting under this strain and the cell's own strength of spin–orbit coupling.", "check_against_measurements": {"summary": "Against 19 measured junctions on (001), the barrier for holes missed by 0.10 eV on average, which passed narrowly. Most were measured by only one laboratory each, 17 have pure silicon as one side, and only three differ in tin, by up to 10%. The four barriers for electrons all join silicon to alloys with at most 35% germanium, so those in germanium-rich or tin alloys are unchecked, as are junctions of germanium with its tin alloys, the (110) face and the gaps.", "properties": {"barrier for holes": {"bar": "met", "least_change_taken_as_resolved": "0.2 eV"}, "barrier for electrons": {"bar": "missed, with only four measured junctions against the six needed, though those were 0.05 eV off on average", "least_change_taken_as_resolved": "0.2 eV"}}}, "limits": "The atoms are at rest and the interfaces abrupt. Each layer is taken as coherent and uniform, whether or not it could be grown so. This method's gaps are mostly too small, by up to about 0.3 eV in cubic III–V compounds, 0.5 in cubic II–VI ones and 0.9 in ZnO, so it can close a narrow gap that is really open. Against the centre of the top levels in cells of 256 atoms, in r²SCAN without spin–orbit coupling, an alloy's valence edge was mostly within 0.04 eV, but up to 0.12 too low in alloys of very unlike anions, whose highest, partly localised level lay up to 0.18 above it. The small cell also mixes the valleys, so the conduction edge can lie 0.3 eV above the cell's lowest level, and is then uncertain by about 0.1.", "definition": "A barrier is the step in energy that a carrier meets in passing from the first layer into the second, as the mean of the superlattice's two interfaces. For electrons it is the second layer's conduction edge less the first's, and for holes the first layer's valence edge less the second's.", "barriers_eV": {"HSE06": {"electrons": -0.055, "holes": 0.102}, "HSE06 with spin–orbit coupling": {"electrons": -0.055, "holes": 0.119}}, "alignment_as_calculated": "of type II, with electrons in the second layer and holes in the first, whose edges lie 0.98 eV apart, though its smaller barrier is near enough to zero for the method's error to change the type", "first_layer": {"material": "Si0.875Ge0.125", "cell": "one special quasirandom structure of 32 atoms", "unstrained_a_by_Vegards_law_A": 5.459, "mean_strain_in_plane_percent": -0.37, "strain_along_growth_axis_percent": 0.15, "mean_tensile_stress_in_plane_GPa": -0.5, "mean_bond_lengths_A": {"Ge–Ge": 2.423, "Si–Ge": 2.383, "Si–Si": 2.351}, "band_gap_eV": {"HSE06": 1.066, "HSE06 with spin–orbit coupling": 1.038}, "HSE06_valleys_above_conduction_edge_eV": {"Δ": [0.0, 0.0, 0.04], "X": [0.08, 0.12, 0.13], "L": [0.97, 0.97, 0.98, 0.97], "Γ": [2.12]}, "splitting_of_top_two_valence_bands_from_its_parents_under_this_strain_eV": 0.026, "small_cells_own_highest_level_above_the_valence_edge_eV": -0.002, "structure_before_relaxing": {"cell_A": [[7.692, 0.0, 0.0], [0.0, 7.692, 0.0], [0.0, 0.0, 10.956]], "symbols": ["Si", "Si", "Si", "Si", "Si", "Si", "Si", "Si", "Si", "Si", "Si", "Si", "Si", "Si", "Si", "Si", "Si", "Si", "Si", "Ge", "Si", "Ge", "Si", "Ge", "Si", "Si", "Si", "Si", "Si", "Si", "Ge", "Si"], "positions_A": [[0.0, 0.0, 0.685], [1.923, 0.0, 2.054], [1.923, 1.923, 3.424], [0.0, 1.923, 4.793], [0.0, 0.0, 6.163], [1.923, 0.0, 7.532], [1.923, 1.923, 8.902], [0.0, 1.923, 10.271], [0.0, 3.846, 0.685], [1.923, 3.846, 2.054], [1.923, 5.769, 3.424], [0.0, 5.769, 4.793], [0.0, 3.846, 6.163], [1.923, 3.846, 7.532], [1.923, 5.769, 8.902], [0.0, 5.769, 10.271], [3.846, 0.0, 0.685], [5.769, 0.0, 2.054], [5.769, 1.923, 3.424], [3.846, 1.923, 4.793], [3.846, 0.0, 6.163], [5.769, 0.0, 7.532], [5.769, 1.923, 8.902], [3.846, 1.923, 10.271], [3.846, 3.846, 0.685], [5.769, 3.846, 2.054], [5.769, 5.769, 3.424], [3.846, 5.769, 4.793], [3.846, 3.846, 6.163], [5.769, 3.846, 7.532], [5.769, 5.769, 8.902], [3.846, 5.769, 10.271]]}, "structure_after_relaxing": {"cell_A": [[7.692, 0.0, 0.0], [0.0, 7.692, 0.0], [0.0, 0.0, 10.934]], "symbols": ["Si", "Si", "Si", "Si", "Si", "Si", "Si", "Si", "Si", "Si", "Si", "Si", "Si", "Si", "Si", "Si", "Si", "Si", "Si", "Ge", "Si", "Ge", "Si", "Ge", "Si", "Si", "Si", "Si", "Si", "Si", "Ge", "Si"], "positions_A": [[0.003, 0.0, 0.682], [1.916, -0.003, 2.055], [1.899, 1.927, 3.392], [0.007, 1.926, 4.772], [0.028, -0.001, 6.12], [1.916, -0.006, 7.517], [1.9, 1.924, 8.864], [0.005, 1.927, 10.253], [0.007, 3.847, 0.688], [1.916, 3.849, 2.055], [1.919, 5.765, 3.418], [0.003, 5.765, 4.779], [0.004, 3.846, 6.14], [1.916, 3.852, 7.518], [1.919, 5.769, 8.89], [0.028, 5.766, 10.276], [3.842, -0.019, 0.709], [5.776, -0.007, 2.05], [5.792, 1.923, 3.397], [3.839, 1.926, 4.773], [3.818, -0.02, 6.145], [5.776, 0.017, 7.496], [5.793, 1.946, 8.883], [3.843, 1.927, 10.255], [3.839, 3.866, 0.714], [5.776, 3.854, 2.051], [5.773, 5.769, 3.423], [3.842, 5.765, 4.78], [3.842, 3.865, 6.165], [5.776, 3.829, 7.498], [5.772, 5.743, 8.912], [3.818, 5.766, 10.278]]}}, "second_layer": {"material": "Si", "cell": "four atoms", "unstrained_a_by_Vegards_law_A": 5.432, "mean_strain_in_plane_percent": 0.13, "strain_along_growth_axis_percent": -0.12, "mean_tensile_stress_in_plane_GPa": 0.3, "mean_bond_lengths_A": {"Si–Si": 2.353}, "band_gap_eV": {"HSE06": 1.113, "HSE06 with spin–orbit coupling": 1.102}, "HSE06_valleys_above_conduction_edge_eV": {"Δ": [0.02, 0.02, -0.0], "X": [0.17, 0.17, 0.15], "L": [1.1, 1.1, 1.1, 1.1], "Γ": [2.19]}, "r2SCAN_splitting_of_top_two_valence_bands_eV": 0.014, "structure_before_relaxing": {"cell_A": [[3.846, 0.0, 0.0], [0.0, 3.846, 0.0], [0.0, 0.0, 5.425]], "symbols": ["Si", "Si", "Si", "Si"], "positions_A": [[0.0, 0.0, 0.678], [1.923, 0.0, 2.035], [1.923, 1.923, 3.391], [0.0, 1.923, 4.747]]}, "structure_after_relaxing": {"cell_A": [[3.846, 0.0, 0.0], [0.0, 3.846, 0.0], [0.0, 0.0, 5.425]], "symbols": ["Si", "Si", "Si", "Si"], "positions_A": [[0.0, 0.0, 0.678], [1.923, 0.0, 2.035], [1.923, 1.923, 3.391], [0.0, 1.923, 4.747]]}}, "superlattice_before_relaxing": {"cell_A": [[7.692, 0.0, 0.0], [0.0, 7.692, 0.0], [0.0, 0.0, 32.677]], "symbols": ["Si", "Si", "Si", "Si", "Si", "Si", "Si", "Si", "Si", "Si", "Si", "Si", "Si", "Si", "Si", "Si", "Si", "Si", "Si", "Ge", "Si", "Ge", "Si", "Ge", "Si", "Si", "Si", "Si", "Si", "Si", "Ge", "Si", "Si", "Si", "Si", "Si", "Si", "Si", "Si", "Si", "Si", "Si", "Si", "Ge", "Si", "Si", "Si", "Si", "Si", "Si", "Si", "Si", "Si", "Si", "Si", "Si", "Si", "Si", "Si", "Si", "Si", "Si", "Si", "Si", "Si", "Si", "Si", "Si", "Si", "Si", "Si", "Si", "Si", "Si", "Si", "Si", "Si", "Si", "Si", "Si", "Si", "Si", "Si", "Si", "Si", "Si", "Si", "Si", "Si", "Si", "Si", "Si", "Si", "Si", "Si", "Si"], "positions_A": [[0.003, 0.0, 0.682], [1.916, 7.689, 2.055], [1.899, 1.927, 3.392], [0.007, 1.926, 4.772], [0.028, 7.691, 6.12], [1.916, 7.686, 7.517], [1.9, 1.924, 8.864], [0.005, 1.927, 10.253], [0.007, 3.847, 0.688], [1.916, 3.849, 2.055], [1.919, 5.765, 3.418], [0.003, 5.765, 4.779], [0.004, 3.846, 6.14], [1.916, 3.852, 7.518], [1.919, 5.769, 8.89], [0.028, 5.766, 10.276], [3.842, 7.673, 0.709], [5.776, 7.685, 2.05], [5.792, 1.923, 3.397], [3.839, 1.926, 4.773], [3.818, 7.671, 6.145], [5.776, 0.017, 7.496], [5.793, 1.946, 8.883], [3.843, 1.927, 10.255], [3.839, 3.866, 0.714], [5.776, 3.854, 2.051], [5.773, 5.769, 3.423], [3.842, 5.765, 4.78], [3.842, 3.865, 6.165], [5.776, 3.829, 7.498], [5.772, 5.743, 8.912], [3.818, 5.766, 10.278], [0.003, 0.0, 11.617], [1.916, 7.689, 12.989], [1.899, 1.927, 14.326], [0.007, 1.926, 15.706], [0.007, 3.847, 11.622], [1.916, 3.849, 12.99], [1.919, 5.765, 14.352], [0.003, 5.765, 15.713], [3.842, 7.673, 11.643], [5.776, 7.685, 12.984], [5.792, 1.923, 14.331], [3.839, 1.926, 15.707], [3.839, 3.866, 11.648], [5.776, 3.854, 12.985], [5.773, 5.769, 14.357], [3.842, 5.765, 15.714], [7.692, 7.692, 17.079], [1.923, 7.692, 18.436], [1.923, 1.923, 19.792], [7.692, 1.923, 21.148], [7.692, 7.692, 22.505], [1.923, 7.692, 23.861], [1.923, 1.923, 25.218], [7.692, 1.923, 26.574], [7.692, 7.692, 27.93], [1.923, 7.692, 29.287], [1.923, 1.923, 30.643], [7.692, 1.923, 31.999], [7.692, 3.846, 17.079], [1.923, 3.846, 18.436], [1.923, 5.769, 19.792], [7.692, 5.769, 21.148], [7.692, 3.846, 22.505], [1.923, 3.846, 23.861], [1.923, 5.769, 25.218], [7.692, 5.769, 26.574], [7.692, 3.846, 27.93], [1.923, 3.846, 29.287], [1.923, 5.769, 30.643], [7.692, 5.769, 31.999], [3.846, 7.692, 17.079], [5.769, 7.692, 18.436], [5.769, 1.923, 19.792], [3.846, 1.923, 21.148], [3.846, 7.692, 22.505], [5.769, 7.692, 23.861], [5.769, 1.923, 25.218], [3.846, 1.923, 26.574], [3.846, 7.692, 27.93], [5.769, 7.692, 29.287], [5.769, 1.923, 30.643], [3.846, 1.923, 31.999], [3.846, 3.846, 17.079], [5.769, 3.846, 18.436], [5.769, 5.769, 19.792], [3.846, 5.769, 21.148], [3.846, 3.846, 22.505], [5.769, 3.846, 23.861], [5.769, 5.769, 25.218], [3.846, 5.769, 26.574], [3.846, 3.846, 27.93], [5.769, 3.846, 29.287], [5.769, 5.769, 30.643], [3.846, 5.769, 31.999]]}, "superlattice_after_relaxing": {"cell_A": [[7.692, 0.0, 0.0], [0.0, 7.692, 0.0], [0.0, 0.0, 32.677]], "symbols": ["Si", "Si", "Si", "Si", "Si", "Si", "Si", "Si", "Si", "Si", "Si", "Si", "Si", "Si", "Si", "Si", "Si", "Si", "Si", "Ge", "Si", "Ge", "Si", "Ge", "Si", "Si", "Si", "Si", "Si", "Si", "Ge", "Si", "Si", "Si", "Si", "Si", "Si", "Si", "Si", "Si", "Si", "Si", "Si", "Ge", "Si", "Si", "Si", "Si", "Si", "Si", "Si", "Si", "Si", "Si", "Si", "Si", "Si", "Si", "Si", "Si", "Si", "Si", "Si", "Si", "Si", "Si", "Si", "Si", "Si", "Si", "Si", "Si", "Si", "Si", "Si", "Si", "Si", "Si", "Si", "Si", "Si", "Si", "Si", "Si", "Si", "Si", "Si", "Si", "Si", "Si", "Si", "Si", "Si", "Si", "Si", "Si"], "positions_A": [[-0.001, -0.006, 0.683], [1.92, 7.685, 2.042], [1.9, 1.928, 3.377], [0.01, 1.927, 4.765], [0.029, 7.69, 6.112], [1.915, 7.685, 7.513], [1.899, 1.923, 8.86], [0.006, 1.928, 10.251], [-0.003, 3.852, 0.68], [1.92, 3.852, 2.033], [1.922, 5.763, 3.407], [0.004, 5.764, 4.768], [0.005, 3.847, 6.134], [1.916, 3.853, 7.514], [1.919, 5.768, 8.887], [0.029, 5.765, 10.275], [3.847, 7.69, 0.692], [5.772, 7.687, 2.048], [5.793, 1.923, 3.394], [3.837, 1.927, 4.767], [3.817, 7.671, 6.14], [5.776, 0.017, 7.491], [5.793, 1.947, 8.881], [3.841, 1.927, 10.253], [3.849, 3.847, 0.689], [5.772, 3.85, 2.047], [5.77, 5.769, 3.416], [3.842, 5.764, 4.775], [3.841, 3.865, 6.162], [5.776, 3.829, 7.493], [5.772, 5.742, 8.911], [3.816, 5.765, 10.278], [0.004, 0.001, 11.614], [1.915, 7.689, 12.99], [1.897, 1.921, 14.337], [-0.003, 1.922, 15.711], [0.01, 3.846, 11.623], [1.915, 3.849, 13.0], [1.917, 5.771, 14.359], [-0.001, 5.77, 15.718], [3.841, 7.673, 11.642], [5.777, 7.684, 12.98], [5.794, 1.923, 14.323], [3.849, 1.922, 15.709], [3.836, 3.866, 11.65], [5.777, 3.854, 12.982], [5.775, 5.769, 14.353], [3.847, 5.77, 15.71], [7.691, 7.693, 17.073], [1.919, 7.689, 18.436], [1.923, 1.923, 19.79], [7.692, 1.923, 21.148], [7.692, 7.694, 22.508], [1.923, 7.692, 23.864], [1.923, 1.923, 25.221], [7.692, 1.923, 26.579], [7.692, 7.692, 27.936], [1.924, 7.693, 29.294], [1.925, 1.923, 30.654], [7.691, 1.922, 32.009], [7.691, 3.846, 17.072], [1.919, 3.85, 18.435], [1.92, 5.769, 19.796], [7.692, 5.769, 21.154], [7.692, 3.845, 22.508], [1.923, 3.846, 23.864], [1.923, 5.769, 25.221], [7.692, 5.769, 26.579], [7.692, 3.846, 27.937], [1.924, 3.845, 29.294], [1.925, 5.769, 30.65], [7.691, 5.77, 31.999], [3.847, 7.668, 17.091], [5.773, 7.689, 18.437], [5.769, 1.923, 19.79], [3.846, 1.923, 21.148], [3.846, 7.693, 22.506], [5.769, 7.692, 23.864], [5.769, 1.923, 25.221], [3.846, 1.923, 26.578], [3.846, 7.693, 27.935], [5.768, 7.693, 29.293], [5.767, 1.923, 30.653], [3.847, 1.922, 32.011], [3.847, 3.87, 17.089], [5.773, 3.85, 18.436], [5.772, 5.769, 19.796], [3.846, 5.769, 21.149], [3.846, 3.846, 22.506], [5.769, 3.846, 23.864], [5.769, 5.769, 25.221], [3.846, 5.769, 26.579], [3.846, 3.845, 27.935], [5.768, 3.845, 29.293], [5.767, 5.769, 30.649], [3.847, 5.77, 32.01]]}, "run_times": ["r²SCAN+rVV10 relaxation of a strained layer in VASP, 2 runs (4 to 32 atoms): 40 to 860 s each on 16 vCPUs (AMD EPYC).", "r²SCAN and HSE06 levels of a strained layer in VASP, 2 runs (4 to 32 atoms): 36 to 833 s each on 16 vCPUs (Intel Xeon).", "r²SCAN levels of a strained layer, without and with spin–orbit coupling, in VASP, 2 runs (4 to 32 atoms): 20 to 507 s each on 16 vCPUs (Intel Xeon).", "r²SCAN relaxation of the superlattice in VASP (96 atoms): 506 s on 60 vCPUs (AMD EPYC)."]}